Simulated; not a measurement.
{"formula": "La2Au3Zn4Al", "space_group": "P-4m2", "property": "Mössbauer parameters", "of": {"nucleus": "197Au"}, "method": {"name": "r²SCAN", "program": "dft", "known_error": "Those of linear gold(I) were 11 to 38% too small, and those of square-planar gold(III) up to 1.9 mm/s off, most of all where the measured one is near zero."}, "notes": ["Spin–orbit coupling is left out, which can move the gradients at and beside Au. In our tests it moved some heavy elements' by next to nothing, and Bi's in Bi₂Se₃ by over half.", "The line was fitted to shifts from −1.47 to +2.45 mm/s, so one outside that range may be further off."], "values": {"sites": {"Au1": {"isomer_shift_mm_per_s": null, "quadrupole_splitting_mm_per_s": -0.84, "Vzz_1e21_V_per_m2": -7.91, "asymmetry": 0, "Vzz_axis": "along c"}, "Au2": {"isomer_shift_mm_per_s": null, "quadrupole_splitting_mm_per_s": -1.02, "Vzz_1e21_V_per_m2": -9.49, "asymmetry": 0.33, "Vzz_axis": "along c (towards a neighbouring Zn)"}}}, "structure": {"cell": {"a": 4.269, "c": 11.213}, "sites": [["La", "2g", 0, 0.5, 0.2494], ["Au", "1a", 0, 0, 0], ["Au", "2g", 0, 0.5, 0.6367], ["Zn", "1c", 0.5, 0.5, 0.5], ["Zn", "1d", 0, 0, 0.5], ["Zn", "2g", 0, 0.5, 0.8675], ["Al", "1b", 0.5, 0.5, 0]], "relaxed_in": "r²SCAN", "starting_structure": "a calculated one from the Alexandria database"}, "ground_state": {"method": "r²SCAN", "program": "dft", "energy_above_hull_meV_per_atom": 35, "magnetic_order": "none"}, "notes_on_the_results": {"notes": ["The parameters are for atoms at rest. Velocities are for the γ ray of 77.3 keV. The splitting has the sign of eQVzz, for the ground level's tabulated quadrupole moment Q of +547 mb (Stone, IAEA, INDC(NDS)-0833, 2021). A site's number counts its element's sites in the structure's order.", "At Au1 the isomer shift comes out as +3.51 mm/s.", "At Au2 the isomer shift comes out as +5.39 mm/s.", "By Löwdin's projections in the DFT code, Au1's d orbitals hold 9.66 electrons, and dxy + dx²−y² − (dxz + dyz)/2 − dz² is 0.00, with z along the axis of Vzz; Au2's d orbitals hold 9.69 electrons, and dxy + dx²−y² − (dxz + dyz)/2 − dz² is −0.01, with z along the axis of Vzz. These counts move charge from anions to cations, so they compare only between sites with like neighbours, and to about 0.03 electron. A positive imbalance makes Vzz more positive, but uneven p orbitals, which aren't counted, often outweigh it.", "The isomer shift is against a source in Pt, from the density at the nucleus by a straight line that is fitted to the measured shifts of 12 sites. It misses those by nearly a fifth of their range, so the shift isn't given as a value."]}, "run_times": {"this_property": ["r²SCAN single point with electric field gradients (10 atoms, 1,960 k-points): 76 s on 4 vCPUs (Intel Xeon).", "r²SCAN single point with electric field gradients on a coarser k-mesh as a check (10 atoms, 968 k-points): 1.8 min on 4 vCPUs (Intel Xeon).", "r²SCAN single point (10 atoms, 432 k-points): 54 s on 4 vCPUs (AMD EPYC).", "Together these used 16 vCPU-minutes."]}}